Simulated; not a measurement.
{"formula": "ZrVS4", "space_group": "C2/m", "property": "magnetic moments under pressure", "method": {"name": "r²SCAN+rVV10, from cells of slightly less and more volume with the shape and atoms relaxed, at 0 K", "program": "dft", "known_error": "In our tests of r²SCAN on three strongly magnetic metals, the net moment's fall with pressure was within 12% of the measured one in two of them, but three times too small in YFe₂, and in 29 crystals whose d ln m/d ln V was 1 or more, another meta-GGA found no magnetic order in half, and typically differed by a factor of two in the rest."}, "notes": ["Its molecules, chains or layers are only weakly bound to one another, so the modulus, and any slope per GPa, is rough.", "The remaining notes are on the crystal's structure and ground state.", "Without a U, r²SCAN+rVV10 can turn an insulating sulfide or selenide with moments into a metal, as r²SCAN did GaV₄S₈ in our tests, though most such metals had no gap in HSE06 either.", "r²SCAN+rVV10 can give a metal moments that are too large, or that the real one lacks, and can choose the wrong order."], "caution": "The crystal's structure or ground state is in some doubt; see the notes after the results.", "structure": {"cell": {"a": 13.009, "b": 3.499, "c": 6.026, "beta": 117.16}, "sites": [["Zr", "2a", 0, 0, 0], ["V", "2d", 0, 0.5, 0.5], ["S", "4i", 0.1207, 0, 0.7672], ["S", "4i", 0.3736, 0, 0.6928]], "relaxed_in": "r²SCAN+rVV10", "starting_structure": "a guess, made by putting other elements into a known structure and scaling its cell"}, "values": {"log_moment_slope_with_log_volume": 0.01, "hydrostatic_bulk_modulus_GPa": 31.3}, "ground_state": {"method": "r²SCAN+rVV10", "program": "dft", "energy_above_hull_meV_per_atom": 114, "magnetic_order": "ferromagnetic", "kind_of_order_is_decided_in_this_method": false}, "notes_on_the_results": {"notes": ["With 2% less and more volume (steps of 0.02 in ln V), and the shape and atoms relaxed, in the same magnetic order, the pressure changes by +0.69 and −0.56 GPa, which is a bulk modulus of 31.3 GPa. Each 1% of volume changes a by 0.58%, b by 0.16% and c by 0.12%, and the angles too.", "The integral of the spin density's size, which is 0.29 μB per atom, changes by +0.07% when squeezed and by +0.12% when stretched, so d ln m/d ln V is 0.01. The net moment doesn't change.", "The remaining notes are on the crystal's structure and ground state.", "The magnetic order is undecided, since the lowest states are too close to rank with confidence."]}, "run_times": {"this_property": ["r²SCAN+rVV10 relaxation in a fixed cell, 9 runs (6 atoms, 768 k-points, spin-polarised): from 12 s (1 step) to 37 s (2 steps) on 16 vCPUs, summing to 3.2 min."]}}